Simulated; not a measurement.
{"formula": "Sr4PCl5", "space_group": "Immm", "property": "spin–orbit splittings at the band edges", "method": {"name": "r²SCAN with spin–orbit coupling", "program": "dft", "known_error": "In our tests on 11 semiconductors with no atom heavier than tellurium, r²SCAN's split-off energies were typically 5% under the measured ones (in Carrier and Wei, arXiv:cond-mat/0403409), while its gaps are usually too narrow, and its spin splittings have had only one test against measurement (Sakano et al., arXiv:1205.3005)."}, "notes": ["The bands, and so the gap, were made self-consistent with spin–orbit coupling, with no atom moved.", "The crystal has an inversion, which with time reversal keeps every level twofold, so no band's spins are split.", "The remaining notes are on the crystal's structure and ground state.", "The gap of a halide in r²SCAN+rVV10 is typically 25 to 35% too narrow, by our tests."], "caution": "The crystal's structure or ground state is in some doubt; see the notes after the results.", "values": {"r²SCAN_gap_without_the_coupling_eV": 2.21, "r²SCAN_gap_with_the_coupling_eV": 2.2, "valence_top_at": "Γ", "conduction_bottom_at": "Γ", "valence_spin_splitting_meV": 0, "valence_spin_splitting_coefficient_α_eV_Å": 0, "conduction_spin_splitting_meV": 0, "conduction_spin_splitting_coefficient_α_eV_Å": 0}, "structure": {"cell": {"a": 4.444, "b": 7.999, "c": 16.793}, "sites": [["Sr", "4g", 0, 0.2534, 0], ["Sr", "4i", 0, 0, 0.3168], ["P", "2c", 0.5, 0.5, 0], ["Cl", "2b", 0, 0.5, 0.5], ["Cl", "8l", 0, 0.2508, 0.1729]], "relaxed_in": "r²SCAN+rVV10", "starting_structure": "a calculated one from the Alexandria database"}, "ground_state": {"method": "r²SCAN+rVV10", "program": "dft", "energy_above_hull_meV_per_atom": 28, "magnetic_order": "none"}, "notes_on_the_results": {"notes": ["Without the coupling, neither edge is a threefold level that lies clear of the other bands, so no split-off energy is given.", "The remaining notes are on the crystal's structure and ground state.", "The crystal's relaxation moved far from the starting structure.", "The crystal's relaxation began in space group C2/m with 10 atoms in the primitive cell, and ended within 0.03 Å of the higher symmetry of space group Immm."]}, "run_times": {"this_property": ["r²SCAN single point, 2 runs (10 atoms): 8 s (36 k-points) and 15 s (135 k-points) on 4 vCPUs (AMD EPYC).", "r²SCAN single point with band energies (10 atoms, 36 k-points, bands at 85 k-points): 7 s on 16 vCPUs (AMD EPYC).", "r²SCAN single point with band energies (10 atoms, 36 k-points, bands at 5 k-points): 9 s on 4 vCPUs (AMD EPYC).", "r²SCAN+SOC single point with band energies (10 atoms, 36 k-points, with a search for the band edges over many further k-points): 10 s on 16 vCPUs (AMD EPYC).", "Together these used 6.7 vCPU-minutes."]}}